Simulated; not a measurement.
{"material": "YGa₂ on CdTe(110)", "family": "metallic compounds on III–V and II–VI semiconductors", "design": {"semiconductor": "CdTe", "face": "(110)", "contact": "YGa2"}, "name": "YGa₂ on CdTe(110)", "semiconductor": "CdTe", "semiconductor_face": "(110)", "contact": "YGa2", "contact_structure": "relaxed from COD 1523117", "contact_space_group": "P6/mmm", "spin": "none, so any magnetic order is left out", "terminating_element": null, "segregated_element": null, "method": "Periodic cells of alternating semiconductor and contact, each with two interfaces and its own orientation of the contact, which takes the strain. The learned potential PET-MAD chose each cell's endings and arrangement. Our DFT code then relaxed all but the semiconductor's middle in r²SCAN (PAW, 480 eV). A barrier joins r²SCAN's Fermi level to the bulk's HSE06 band edges through the electrostatic potential in that middle, with spin–orbit coupling in the valence edge. It and the interface energy are means of the cell's two interfaces. The interface energy is against the bulk semiconductor and the strained contact, whose strain energy is the learned potential's, at the chemical potentials given, which are in the middle of any range that is left free, and against the pure element for any added atoms. That with no reservoir has each cell at the potentials that favour it least, of those that the two crystals allow. A relaxation has settled once its forces are under 0.12 eV/Å and the next step promises under 0.03 eV, or once they are under 0.35 eV/Å and two steps have gained under 0.03 eV.", "check_against_measurements": {"summary": "This method failed its comparison with measurements on such contacts. Against 47 published barriers of cleanly laid contacts on III–V crystals, nearly all pure metals and two on an antimony-covered face, it was 0.30 eV off (root mean square), and 0.19 eV too low on average. The difference between two contacts on one crystal was 0.22 eV off, which is worse than the 0.17 eV of predicting none, though the difference between two semiconductors under one metal did beat that. These compounds, the ordered alloys and interface energies are unchecked. So these values are this method's, and aren't known to be a real contact's.", "properties": {}}, "notes": ["every interface is clean and at 0 K; the search lets the outer 3 to 4 Å of each crystal mix, which for a reactive metal can take up most or all of the contact, as that may be only 11 Å thick", "the search is short and can miss the lowest arrangement, and the barriers have no image lowering or band bending", "the k-mesh is shifted to leave out the zone's centre, so states at a band's very edge aren't sampled; a negative barrier means that the Fermi level lies in the band, and its size is rough", "VASP supplied the band edges' small steps from the k-mesh to the true extrema, and the spin–orbit shift", "the comparison with measurements above has no II–VI crystal; in a separate one, electron barriers on ZnS, ZnTe and CdTe were nearly 0.4 eV too low"], "caution": "Some of these results are doubtful; see the notes after them.", "electron_barrier_eV": 0.12, "hole_barrier_eV": 1.12, "hse06_band_gap_eV": 1.24, "interface_energy_J_per_m2": 0.33, "interface_energy_with_no_reservoir_J_per_m2": 1.09, "values_are": "means over the cells", "cells_without_a_result": 0, "barrier_standard_error_eV": 0.16, "barrier_standard_error_is": "from the difference between a cell's two interfaces", "chemical_potentials_against_the_elements_eV": {"Cd": -0.57, "Te": -0.57, "Y": -1.18, "Ga": -0.59}, "cells": [{"contact_face": "(10-11)", "contact_strains_percent": [3.4, -3.8], "area_angstrom2": 91.3, "formula": "Cd33Ga35Te39Y22", "electron_barrier_eV": 0.12, "hole_barrier_eV": 1.12, "interface_energy_J_per_m2": 0.33, "rough_electron_barriers_at_the_semiconductors_upper_and_lower_faces_from_the_field_in_its_middle_eV": [0.28, -0.03], "k_mesh": [4, 2, 1], "largest_force_eV_per_angstrom": 0.104, "relaxation_settled": true, "thickest_mixed_layer_angstrom": 2.1, "contact_atoms": 57, "contact_atoms_over_3.6_angstrom_from_the_semiconductors": 38, "structure_from_the_learned_potential": {"lattice_angstrom": [[4.639, 6.561, 0.0], [-9.278, 6.561, 0.0], [-0.05, 0.165, 41.48]], "species": ["Ga", "Ga", "Ga", "Ga", "Y", "Y", "Y", "Y", "Ga", "Ga", "Ga", "Ga", "Ga", "Ga", "Y", "Y", "Y", "Y", "Ga", "Ga", "Te", "Te", "Te", "Cd", "Te", "Y", "Cd", "Te", "Cd", "Te", "Te", "Te", "Cd", "Te", "Cd", "Cd", "Te", "Te", "Te", "Cd", "Cd", "Cd", "Te", "Te", "Te", "Cd", "Cd", "Cd", "Te", "Te", "Te", "Cd", "Cd", "Cd", "Te", "Te", "Te", "Cd", "Cd", "Cd", "Te", "Te", "Te", "Cd", "Cd", "Cd", "Te", "Te", "Te", "Cd", "Cd", "Cd", "Te", "Te", "Te", "Cd", "Cd", "Cd", "Cd", "Te", "Cd", "Te", "Te", "Cd", "Cd", "Cd", "Cd", "Te", "Te", "Te", "Y", "Te", "Te", "Te", "Ga", "Ga", "Ga", "Y", "Y", "Y", "Y", "Ga", "Ga", "Ga", "Ga", "Ga", "Ga", "Ga", "Ga", "Y", "Y", "Y", "Y", "Ga", "Ga", "Ga", "Ga", "Ga", "Ga", "Ga", "Ga", "Y", "Y", "Y", "Y", "Ga", "Ga", "Ga", "Ga"], "cartesian_positions_angstrom": [[-0.18, 9.079, -17.797], [-8.243, 7.552, -17.745], [-5.963, 10.667, -17.752], [-2.429, 5.927, -17.671], [0.624, 6.088, -17.442], [-2.879, 11.022, -17.462], [-5.13, 7.705, -17.404], [-1.682, 2.779, -17.304], [-4.351, 4.709, -16.91], [3.756, 6.336, -16.922], [1.3, 3.196, -16.708], [-2.142, 8.169, -16.663], [-5.953, 5.374, -15.183], [2.186, 6.883, -15.114], [-0.017, 9.104, -14.723], [-8.245, 7.345, -14.706], [-5.862, 10.677, -14.715], [-2.575, 5.766, -14.623], [-2.957, 10.013, -14.654], [0.472, 4.904, -14.566], [-5.012, 7.734, -14.268], [-1.529, 2.682, -13.952], [-0.801, 7.138, -12.644], [-7.489, 9.235, -12.283], [-4.368, 12.035, -12.203], [2.077, 6.59, -12.092], [-2.052, 9.799, -12.062], [-4.198, 4.89, -11.87], [-1.874, 3.755, -10.97], [0.697, 4.534, -10.371], [-2.362, 8.476, -9.386], [-6.76, 8.025, -9.505], [-4.431, 6.475, -9.433], [2.436, 8.064, -9.27], [-9.04, 6.425, -9.328], [-0.182, 6.826, -8.861], [-4.601, 4.938, -7.036], [-4.701, 11.45, -7.001], [0.05, 4.863, -6.81], [-2.336, 9.894, -6.905], [-6.927, 9.638, -7.127], [-2.308, 3.335, -6.855], [-2.32, 8.201, -4.639], [-6.959, 8.201, -4.639], [-2.32, 1.64, -4.639], [-4.639, 6.561, -4.639], [-9.278, 6.561, -4.639], [0.0, 6.561, -4.639], [-4.639, 4.92, -2.32], [-4.639, 11.481, -2.32], [0.0, 4.92, -2.32], [-2.32, 9.841, -2.32], [-6.959, 9.841, -2.32], [-2.32, 3.28, -2.32], [-2.32, 8.201, 0.0], [-6.959, 8.201, 0.0], [-2.32, 1.64, 0.0], [-4.639, 6.561, 0.0], [-9.278, 6.561, 0.0], [0.0, 6.561, 0.0], [-4.639, 4.92, 2.32], [-4.639, 11.481, 2.32], [0.0, 4.92, 2.32], [-2.32, 9.841, 2.32], [-6.959, 9.841, 2.32], [-2.32, 3.28, 2.32], [-2.32, 8.201, 4.639], [-6.959, 8.201, 4.639], [-2.32, 1.64, 4.639], [-4.639, 6.561, 4.639], [-9.278, 6.561, 4.639], [0.0, 6.561, 4.639], [-4.655, 4.996, 7.057], [-4.609, 11.503, 6.964], [0.023, 4.846, 6.883], [-2.294, 9.858, 6.934], [-6.879, 9.807, 6.97], [-2.376, 3.339, 6.893], [-0.042, 6.537, 9.111], [2.284, 8.148, 9.138], [-9.242, 6.6, 9.267], [-6.876, 8.205, 9.324], [-2.336, 8.213, 9.286], [-4.602, 6.463, 9.55], [-2.477, 3.29, 11.328], [-2.386, 10.22, 11.268], [-6.763, 10.159, 11.337], [-0.102, 4.87, 11.412], [-4.604, 11.854, 11.721], [-4.61, 4.946, 11.988], [-0.702, 7.094, 13.397], [2.386, 7.465, 13.625], [-3.176, 8.742, 13.723], [-7.465, 9.088, 14.063], [-6.811, 6.566, 15.332], [-1.139, 4.998, 15.362], [0.802, 8.623, 15.424], [-1.684, 10.271, 15.912], [-3.828, 6.816, 15.916], [1.849, 5.262, 15.919], [-0.496, 2.058, 15.981], [-4.214, 11.994, 16.365], [-2.898, 3.9, 16.579], [-6.124, 8.82, 16.456], [-0.606, 7.028, 16.589], [1.459, 3.173, 18.133], [3.737, 6.487, 18.148], [-2.145, 8.184, 18.084], [-4.466, 4.891, 18.137], [-7.07, 6.763, 18.672], [-4.702, 10.069, 18.67], [1.076, 8.384, 18.706], [-1.264, 5.105, 18.744], [-1.556, 10.216, 19.192], [-3.855, 6.944, 19.185], [-0.414, 2.061, 19.159], [1.88, 5.322, 19.118], [0.62, 6.224, 20.964], [-1.676, 2.962, 21.03], [-2.879, 11.185, 20.951], [-5.174, 7.874, 20.949], [3.702, 6.51, 21.421], [1.382, 3.247, 21.428], [-4.409, 4.878, 21.433], [-2.112, 8.175, 21.466], [1.0, 8.424, 21.799], [-1.356, 5.19, 21.846], [-7.146, 6.831, 21.784], [-4.832, 10.081, 21.764]]}, "structure_relaxed_in_r2scan": {"lattice_angstrom": [[4.639, 6.561, 0.0], [-9.278, 6.561, 0.0], [-0.113, 0.183, 41.509]], "species": ["Ga", "Ga", "Ga", "Ga", "Y", "Y", "Y", "Y", "Ga", "Ga", "Ga", "Ga", "Ga", "Ga", "Y", "Y", "Y", "Y", "Ga", "Ga", "Te", "Te", "Te", "Cd", "Te", "Y", "Cd", "Te", "Cd", "Te", "Te", "Te", "Cd", "Te", "Cd", "Cd", "Te", "Te", "Te", "Cd", "Cd", "Cd", "Te", "Te", "Te", "Cd", "Cd", "Cd", "Te", "Te", "Te", "Cd", "Cd", "Cd", "Te", "Te", "Te", "Cd", "Cd", "Cd", "Te", "Te", "Te", "Cd", "Cd", "Cd", "Te", "Te", "Te", "Cd", "Cd", "Cd", "Te", "Te", "Te", "Cd", "Cd", "Cd", "Cd", "Te", "Cd", "Te", "Te", "Cd", "Cd", "Cd", "Cd", "Te", "Te", "Te", "Y", "Te", "Te", "Te", "Ga", "Ga", "Ga", "Y", "Y", "Y", "Y", "Ga", "Ga", "Ga", "Ga", "Ga", "Ga", "Ga", "Ga", "Y", "Y", "Y", "Y", "Ga", "Ga", "Ga", "Ga", "Ga", "Ga", "Ga", "Ga", "Y", "Y", "Y", "Y", "Ga", "Ga", "Ga", "Ga"], "cartesian_positions_angstrom": [[-0.153, 9.091, -17.75], [-8.217, 7.54, -17.732], [-5.973, 10.735, -17.791], [-2.4, 5.913, -17.659], [0.657, 6.11, -17.486], [-2.846, 11.059, -17.49], [-5.105, 7.723, -17.362], [-1.648, 2.783, -17.329], [-4.353, 4.734, -16.897], [3.771, 6.352, -16.879], [1.337, 3.197, -16.755], [-2.135, 8.163, -16.684], [-5.964, 5.348, -15.143], [2.173, 6.893, -15.077], [0.033, 9.075, -14.68], [-8.186, 7.356, -14.7], [-5.798, 10.657, -14.731], [-2.517, 5.771, -14.61], [-2.966, 9.862, -14.765], [0.51, 4.77, -14.71], [-5.045, 7.69, -14.173], [-1.505, 2.741, -14.004], [-0.84, 7.159, -12.59], [-7.637, 9.446, -12.424], [-4.38, 12.069, -12.186], [2.025, 6.524, -12.107], [-2.117, 9.832, -12.156], [-4.218, 4.853, -11.848], [-1.878, 3.686, -11.036], [0.658, 4.51, -10.312], [-2.406, 8.483, -9.394], [-6.761, 8.07, -9.508], [-4.469, 6.467, -9.435], [2.404, 8.046, -9.266], [-9.039, 6.48, -9.329], [-0.234, 6.836, -8.888], [-4.61, 4.924, -7.018], [-4.7, 11.47, -6.997], [0.046, 4.872, -6.802], [-2.353, 9.886, -6.93], [-6.922, 9.641, -7.137], [-2.306, 3.326, -6.887], [-2.32, 8.201, -4.639], [-6.959, 8.201, -4.639], [-2.32, 1.64, -4.639], [-4.639, 6.561, -4.639], [-9.278, 6.561, -4.639], [0.0, 6.561, -4.639], [-4.639, 4.92, -2.32], [-4.639, 11.481, -2.32], [0.0, 4.92, -2.32], [-2.32, 9.841, -2.32], [-6.959, 9.841, -2.32], [-2.32, 3.28, -2.32], [-2.32, 8.201, 0.0], [-6.959, 8.201, 0.0], [-2.32, 1.64, 0.0], [-4.639, 6.561, 0.0], [-9.278, 6.561, 0.0], [0.0, 6.561, 0.0], [-4.639, 4.92, 2.32], [-4.639, 11.481, 2.32], [0.0, 4.92, 2.32], [-2.32, 9.841, 2.32], [-6.959, 9.841, 2.32], [-2.32, 3.28, 2.32], [-2.32, 8.201, 4.639], [-6.959, 8.201, 4.639], [-2.32, 1.64, 4.639], [-4.639, 6.561, 4.639], [-9.278, 6.561, 4.639], [0.0, 6.561, 4.639], [-4.651, 4.98, 7.022], [-4.61, 11.497, 6.948], [0.022, 4.845, 6.875], [-2.296, 9.85, 6.948], [-6.885, 9.806, 6.985], [-2.371, 3.325, 6.914], [-0.041, 6.516, 9.131], [2.281, 8.139, 9.141], [-9.251, 6.589, 9.264], [-6.87, 8.182, 9.308], [-2.325, 8.197, 9.267], [-4.588, 6.438, 9.518], [-2.454, 3.249, 11.38], [-2.351, 10.2, 11.273], [-6.727, 10.108, 11.358], [-0.063, 4.806, 11.386], [-4.58, 11.818, 11.689], [-4.585, 4.95, 11.938], [-0.663, 7.014, 13.384], [2.403, 7.455, 13.616], [-3.099, 8.698, 13.707], [-7.426, 9.013, 14.089], [-6.824, 6.571, 15.386], [-1.113, 4.984, 15.379], [0.846, 8.578, 15.446], [-1.655, 10.272, 15.937], [-3.867, 6.874, 15.973], [1.857, 5.251, 15.98], [-0.508, 2.064, 15.997], [-4.193, 12.01, 16.43], [-2.962, 3.952, 16.494], [-6.165, 8.862, 16.512], [-0.616, 7.035, 16.572], [1.465, 3.177, 18.208], [3.75, 6.483, 18.197], [-2.06, 8.155, 18.173], [-4.392, 4.864, 18.231], [-7.072, 6.78, 18.716], [-4.741, 10.107, 18.73], [1.057, 8.43, 18.74], [-1.277, 5.106, 18.75], [-1.63, 10.285, 19.139], [-3.929, 7.022, 19.136], [-0.495, 2.113, 19.122], [1.83, 5.371, 19.109], [0.59, 6.252, 20.98], [-1.704, 2.981, 21.039], [-2.866, 11.188, 21.007], [-5.171, 7.882, 21.017], [3.667, 6.551, 21.458], [1.355, 3.259, 21.436], [-4.433, 4.894, 21.454], [-2.12, 8.2, 21.479], [0.97, 8.457, 21.839], [-1.393, 5.209, 21.854], [-7.183, 6.865, 21.798], [-4.846, 10.105, 21.817]]}}], "notes_on_the_results": {"notes": ["in cell 1 the two interfaces together are rich in the semiconductor's anions, as the search could choose among a face's endings and add atoms; a real contact with fewer to draw on could have another barrier", "at electron barriers under 0.12 eV the Fermi level is inside r²SCAN's own conduction band, whose electrons may hold the barrier up", "in its cell the two crystals have mixed, so the interface isn't abrupt: the barrier there is that of the mixed layer found, and not of the contact's own crystal and face, and the interface energy includes the heat of that reaction, as far as this thin cell and short search let it go", "the search could add or remove atoms at the chemical potentials given, as if from a reservoir, and the interface energy includes what that gained; had the two crystals been their only source, with pure elements left over, the same cells would give 1.09 J/m², or less if those elements reacted in turn", "the calculated gap is 0.2 to 0.4 eV narrower than the measured one"]}, "run_times": ["structure search with the learned potential PET-MAD (129 atoms): 780 s on 16 vCPUs (AMD EPYC).", "r²SCAN relaxation in our DFT code (129 atoms): 276 s on 16 vCPUs (AMD EPYC).", "r²SCAN single point in our DFT code (129 atoms): 847 s on 16 vCPUs (AMD EPYC)."]}